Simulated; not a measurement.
{"step": "CNH2* → CNH* + H*", "face": "CoSi₂(111)", "about": "Part of a network of reactions for the thermal atomic layer deposition of CoSi2 on itself. The slab was cut from the crystal at rev-vdW-DF2's lattice (a = 5.349 Å), and is 10.7 Å thick, with its lowest 50% of atoms held and Si outermost. In rev-vdW-DF2 it had the lowest surface energy of 18 endings of 9 low-index faces that aren't polar, each in its smallest cell, at chemical potentials midway between those of the film's equilibria with its two neighbouring solids. In rev-vdW-DF2's tests of this slab with Cl, CO and an adatom, a finer k-mesh than the energies' moved an energy of adsorption by up to 0.02 eV (1.6%), a wider cell (where the site was the same) by 0.01 eV (1.2%), and more held layers by 0.09 eV (7.5%), where the percentages are of those energies' mean size.", "method": "Plane-wave PAW DFT in our DFT code. rev-vdW-DF2 made the structures and vibrations, from starts that learned potentials proposed, and r²SCAN+rVV10, optB88-vdW and RPBE are single points on those structures. optB88-vdW is close kin to rev-vdW-DF2, so their agreement shows little, and RPBE has no dispersion, so it binds large fragments too weakly. A star marks what is adsorbed. Each fragment is alone in its cell on a clean face, where a film that grows is crowded and rough. Energies are electronic, with no zero-point energy unless they say so. The slab is Co36Si72, with its lowest 54 atoms held, in a cell of 1.12 nm² by 27.5 Å, with a dipole correction. Its k-mesh is 2×2 shifted for structures and 3×3 shifted for energies, which are extrapolated from a Gaussian smearing of 0.2 eV. Each energy had a search for lower electronic states. rev-vdW-DF2's also tested for a magnet, and the other methods have spin only where it found one. Wavenumbers are with the slab held still, so by the reduced mass the stretch of a bond to one of its atoms is too low, by up to about half where that atom is much the lighter. Reactants and products are each at their lowest found, and apart, from runs that aren't among those timed here. Atoms count as bonded within 1.22 times the sum of their covalent radii plus 0.1 Å, and hollows of different stacking aren't told apart.", "search": "The learned potential PET-MAD began 18 scans and 40 guesses with the bonds half made, and refined the lowest, which it also tried at 24 other places. Another learned potential climbed from 32 copies of the lowest tops. DFT tried 3 of the lowest paths, and a lower one may exist. Moves between sites and conformers are taken to be faster than the step. One calculator jumped between all these structures, which is the likely cause of any warning on its trajectory's energy.", "known_errors": ["Against 15 barriers of small molecules on Ru, Rh, Ir and NiAl, derived from measurements (three are those of functionals that match molecular beams, one of them RPBE), the mean absolute error was 0.41 eV (46% of the mean size) in rev-vdW-DF2, 0.50 (55%) in r²SCAN+rVV10, 0.35 (39%) in optB88-vdW and 0.16 (18%) in RPBE. On average rev-vdW-DF2 put the 7 from the gas 0.56 eV (77%) too low, the 5 splittings on the surface 0.29 eV (31%) too low and the 3 recombinations 0.28 eV (22%) too high. In rev-vdW-DF2, 29 differences between them of over 0.2 eV (0.87 on average) were 58% off, and 86% had the right sign. So rev-vdW-DF2 missed our pass mark (0.2 eV and 25%, with differences under 50% off and 85% right in sign). RPBE met it. Trends between faces are barely tested. No measured case had a halogen, a precursor or a large ligand, or was on Mo or a silicide.", "A random 162 steps were searched again on PET-MAD alone, about three times as hard and from another seed. In rev-vdW-DF2 its top was over 0.1 eV lower (about 14% of a typical barrier) in 24, and that much higher in 11. Only 10 of the lower ones were converged saddles that lead to the products, and those were at most 0.5 eV lower.", "As a test of the program alone, VASP made r²SCAN+rVV10 single points on the same structures for 1099 steps of smaller fragments without spin. Its barriers differed from our DFT code's by a mean 0.004 eV (0.6% of their mean size), and by at most 0.03."], "outcome": "The top is a saddle that was converged on DFT's forces, with a negative curvature along its mode. DFT relaxations from its two sides gave the structures before and after it. Those could stop at 0.05 eV/Å, so either may be a shelf and no true minimum.", "top_above_the_reactants_eV": {"rev-vdW-DF2": 1.16, "r²SCAN+rVV10": 1.25, "optB88-vdW": 1.16, "RPBE": 1.23, "range": "0.09 eV, 8% of their mean size (0.09 eV without RPBE)"}, "reaction_energy_eV": {"rev-vdW-DF2": 0.16, "r²SCAN+rVV10": 0.08, "optB88-vdW": 0.17, "RPBE": 0.11, "range": "0.09 eV, 69% of their mean size (0.09 eV without RPBE)", "signs": "agree"}, "rates": {"about": "By transition-state theory, at kT/h over the highest in free energy of the top and the two sides, with no tunnelling, diffusion or count of equivalent paths. Where two fragments meet, a constant is per site, and is to be multiplied by both coverages. The adsorbate's atoms vibrate harmonically on a rigid slab, with imaginary modes and those under 50 cm⁻¹ raised to that, which understates the entropy of what is loosely bound.", "°C": [200, 300, 400], "forward": {"rev-vdW-DF2_zero_point_change_to_the_top_eV": -0.21, "rev-vdW-DF2_prefactor_over_the_top_at_300_°C_per_s": "4.7e+12", "log10_rate_constant_per_s": {"rev-vdW-DF2": [2.5, 4.4, 5.6], "r²SCAN+rVV10": [1.5, 3.5, 5.0], "optB88-vdW": [2.5, 4.3, 5.6], "RPBE": [1.8, 3.7, 5.1], "range": [1.0, 0.9, 0.6], "range_without_RPBE": [1.0, 0.9, 0.6]}}, "backward": {"rev-vdW-DF2_zero_point_change_to_the_top_eV": -0.01, "rev-vdW-DF2_prefactor_over_the_top_at_300_°C_per_s": "3.6e+11", "log10_rate_constant_per_s": {"rev-vdW-DF2": [1.0, 2.8, 4.1], "r²SCAN+rVV10": [-0.9, 1.3, 2.8], "optB88-vdW": [1.1, 2.9, 4.1], "RPBE": [-0.3, 1.7, 3.2], "range": [2.0, 1.6, 1.3], "range_without_RPBE": [2.0, 1.6, 1.3]}}}, "in_rev-vdW-DF2": {"apart": {"CNH2*": "C to 1 Co and 1 Si", "CNH*": "C to 1 Co", "H*": "H to 1 Co and 1 Si"}, "along_the_path": {"before": {"eV_against_the_top_on_the_structures_mesh": -1.17, "parting_N2–H4_Å": 1.02, "bonded": "C to 1 Co and 1 Si"}, "top": {"eV_against_the_top_on_the_structures_mesh": 0.0, "parting_N2–H4_Å": 1.52, "bonded": "C to 1 Co and 1 Si; H to 1 Si"}, "after": {"eV_against_the_top_on_the_structures_mesh": -0.72, "parting_N2–H4_Å": 2.95, "bonded": "C to 1 Co; H to 1 Si"}}, "at_the_top": {"bonds_to_the_slab_Å": {"C1–Co(s)": [1.87], "C1–Si(s)": [1.9], "H4–Si(s)": [1.68]}, "own_bonds_Å": {"C1–N2": 1.27, "N2–H3": 1.03}, "bader_charge_e": -0.95, "bader_charges_e": {"C1": -0.08, "N2": -1.12, "H3": 0.4, "H4": -0.14}, "work_function_eV": {"clean": 5.15, "with_it": 4.71}, "d_band_centre_of_the_bonded_atoms_when_clean_eV": -1.26, "largest_move_of_a_slab_atom_Å": 0.2, "wavenumbers_cm-1": "1219i 130 274 379 447 509 566 662 1003 1297 1570 3362", "structure_Å": "C1 0.00 0.00 1.13; N2 0.56 -0.44 2.18; H3 0.86 0.17 2.95; H4 1.50 -1.52 1.69; Co(s) -0.25 -0.75 -0.56; Si(s) -0.28 1.59 0.13; Si(s) 1.72 -1.91 0.07"}}, "run_times": ["a search for a fragment's poses with the learned potential PET-MAD (112 atoms): 258 s on 16 vCPUs (AMD EPYC).", "a search for a step's saddles with the learned potential PET-MAD (112 atoms): 1,726 s on 16 vCPUs (AMD EPYC).", "rev-vdW-DF2 search for a saddle and its ends in our DFT code, with the learned potential PET-MAD choosing the steps, 2 runs (112 atoms): 794 to 812 s each on 16 vCPUs (AMD EPYC).", "rev-vdW-DF2 relaxation of a slab in our DFT code (108 atoms): 32 s on 16 vCPUs (AMD EPYC).", "rev-vdW-DF2 single point on a slab in our DFT code, with a search for lower electronic states, 3 runs (108 to 112 atoms): 19 to 372 s each on 16 vCPUs (AMD EPYC).", "r²SCAN+rVV10 single point on a slab in our DFT code, with a search for lower electronic states, 2 runs (108 to 112 atoms): 115 to 216 s each on 16 vCPUs (AMD EPYC).", "optB88-vdW single point on a slab in our DFT code, with a search for lower electronic states, 2 runs (108 to 112 atoms): 45 to 79 s each on 16 vCPUs (AMD EPYC).", "RPBE single point on a slab in our DFT code, with a search for lower electronic states, 2 runs (108 to 112 atoms): 34 to 57 s each on 16 vCPUs (AMD EPYC).", "searches for saddles and their ends with a learned potential, and not DFT (112 atoms): 19 s on one shared H100.", "rev-vdW-DF2 force constants of an adsorbate by finite differences in our DFT code (112 atoms): 729 s on 16 vCPUs (AMD EPYC)."]}